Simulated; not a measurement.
{"what": "The passage of one Fe atom through monolayer 1H-WS₂ with O in place of one S of the upper face.", "series": ["Metals through monolayer 1H-WS₂ with O in place of one S of the upper face (the metal changes)", "Fe through openings in monolayer 1H-WS₂ (the opening changes)", "Fe through sheets with O in place of one chalcogen of the upper face (the sheet changes)"], "method": "Plane-wave PAW DFT in our DFT code, with a smooth cutoff about 540 eV, Gaussian smearing of 0.01 eV, a dipole correction and a search for lower electronic states at each minimum and top. Structures, and every value that names no other method, are from r²SCAN+rVV10 on Γ alone, at its own lattice constant. The values of HSE06+rVV10, rev-vdW-DF2, RPBE are single points at those structures, and not their own minima or saddles. HSE06's rVV10 has our DFT code's own fitted damping. RPBE has no dispersion. Each value under energies includes the change that r²SCAN+rVV10 gave on a Γ-centred 3×3 k-mesh. The periodic cell is neutral, with one guest, and the sheet free-standing, with no substrate, metal film or field. Energies are static, with no zero-point or thermal terms, and with collinear spin and no spin–orbit coupling.", "search": "The learned potential PET-MAD-S 1.6 proposed the structures: it dropped the atom on up to ten spots of each face (or of one, where they're alike) and put it at 16 random places in the sheet, all within 2.4 Å of the defect's middle, and relaxed 14 ways through, of which 3 had their minima relaxed in DFT. The minima and tops given here were then relaxed in r²SCAN+rVV10, with every atom free and the cell fixed, the tops by a climbing elastic band. The atom was also dropped into the widest channel in r²SCAN+rVV10 itself. The path is the lowest over all those hops, which may be joined through copies by symmetry. Hops that looked far lower than the highest weren't climbed. No path was tried on which the atom stays behind in place of one of the sheet's, so a lower route may exist. Bands were split at their relaxed dips, which then count as stops.", "lab_check": "The barriers are unchecked, as we found no measured one for a metal's passage through a known opening. Against related measurements, mostly on supported sheets or bulk crystals, r²SCAN+rVV10 missed two of our marks. Taking a top under the free atom's energy plus 0.3 eV as passable, it gave 4 of 5 reported outcomes (3 of them inferred with DFT's help), but not the only one that was blocked, Au at bilayer silica. For K on graphene it gave a binding 46% (0.46 eV) stronger, and a height just over 7% lower, than those on graphite, against marks of 25% and 7%. It met our marks on 6 bond lengths in graphene's holes (1.2% off on average; 4 are EXAFS fits of N-doped carbon powders) and on adatoms' sites and magnetism (5 of 6 right, but not Co's site).", "known_errors": "The search can miss a lower path or minimum. A second one, with other random starts and twice the effort, moved 5 of 58 random cases' barriers by over 0.1 eV: one down by 0.4 eV (53%), and four up by 8 to 14%. Another learned potential led DFT to a barrier over 0.1 eV lower in 2 of 27 (by 4 to 5%), and to such a deeper minimum in 1 of 28 (by 7% of its binding). Cells about twice as large moved 10 barriers by 0.05 eV on average (1.5% of their mean, but 45% of the smallest), and their binding energies by up to 7%, though the cases that depend most on the k-mesh weren't among them. In 4 cases VASP, on the same structures, differed by up to 0.02 eV in the barrier (at most 8%) and up to 0.13 eV in the binding energy (29% of that one).", "definitions": "A minimum counts if the guest has pulled none of the sheet's atoms from its place and lies within 3.2 Å of the defect's axis, or else only where no other was found. A landing is the lowest such one that an atom dropped from that side relaxed into, which can lie within the sheet, or at which the proposed paths stopped at over 2.1 Å from the middle on that side, if the way from there has the same top. A barrier is the path's top over that landing, so it leaves out the energy to get away again afterwards. The binding energy is the free atom's and the empty sheet's, less that of the deepest minimum that counts, which needn't lie on the path. A height is over the sheet's middle plane, as that lies about the atom. The solid metal is bcc Fe.", "empty_sheet": {"cell": "W27S53O1", "unstrained_lattice_constant_A": 3.17, "faces_are_alike": false, "widest_straight_channel_radius_to_the_nuclei_A": 1.78, "cell_moment_muB": {"r²SCAN+rVV10": 0.0, "HSE06+rVV10": 0.0, "rev-vdW-DF2": 0.0, "RPBE": 0.0}, "highest_filled_and_lowest_empty_level_from_the_upper_vacuum_eV": {"r²SCAN+rVV10": [-5.95, -4.04], "HSE06+rVV10": [-6.23, -3.89]}, "about": "This is the lowest form that was found from starts near the plain cut. One whose atoms have hopped to other sites could be lower.", "largest_move_as_the_opening_relaxed_A": 0.17}, "free_atom_moment_muB": {"r²SCAN+rVV10": 4.0, "HSE06+rVV10": 4.0, "rev-vdW-DF2": 4.0, "RPBE": 4.0}, "outcome": "In r²SCAN+rVV10 the cell's moment is 4 μB at the upper landing and 2 at the top, so the barrier assumes that the spin changes freely on the way.", "energies": {"barrier_from_above_eV": {"r²SCAN+rVV10": 2.38, "HSE06+rVV10": 2.75, "rev-vdW-DF2": 1.94, "RPBE": 2.41}, "barrier_from_below_eV": {"r²SCAN+rVV10": 2.47, "HSE06+rVV10": 2.46, "rev-vdW-DF2": 2.42, "RPBE": 2.84}, "binding_energy_eV": {"r²SCAN+rVV10": 1.67, "HSE06+rVV10": 0.64, "rev-vdW-DF2": 1.96, "RPBE": 1.24}, "top_over_the_free_atom_eV": {"r²SCAN+rVV10": 0.8, "HSE06+rVV10": 1.82, "rev-vdW-DF2": 0.45, "RPBE": 1.6}, "deepest_minimum_over_the_solid_metal_eV": {"r²SCAN+rVV10": 3.22}, "top_over_the_solid_metal_eV": {"r²SCAN+rVV10": 5.69}, "deepest_minimum_over_an_adatom_on_the_perfect_sheet_eV": {"r²SCAN+rVV10": -0.02, "HSE06+rVV10": -0.01, "rev-vdW-DF2": -0.01, "RPBE": -0.02}, "top_over_an_adatom_on_the_perfect_sheet_eV": {"r²SCAN+rVV10": 2.46, "HSE06+rVV10": 2.45, "rev-vdW-DF2": 2.4, "RPBE": 2.82}}, "agreement": {"barrier_from_above": "The 4 functionals span 0.81 eV (34% of r²SCAN+rVV10's value), and agree on the sign.", "binding_energy": "The 4 functionals span 1.32 eV (79% of r²SCAN+rVV10's value), and agree on the sign.", "top_over_the_free_atom": "The 4 functionals span 1.37 eV (171% of r²SCAN+rVV10's value), and agree on the sign."}, "rates": {"about": "log₁₀ of the passages a second of an atom at the upper landing, by Arrhenius's law with an assumed, and not calculated, attempt frequency of 10¹³ per second. It leaves out getting away on the far side, and the atom's leaving by easier ways.", "at_100_C": {"r²SCAN+rVV10": -19.1, "HSE06+rVV10": -24.1, "rev-vdW-DF2": -13.2, "RPBE": -19.5, "spread_in_decades": 10.9}, "at_400_C": {"r²SCAN+rVV10": -4.8, "HSE06+rVV10": -7.6, "rev-vdW-DF2": -1.5, "RPBE": -5.0, "spread_in_decades": 6.1}}, "landing_from_above": {"height_A": 2.64, "nearest_neighbours_A": {"O": [2.07], "S": [2.32, 2.32], "W": [2.7]}, "guest_hirshfeld_moment_muB": 3.58, "guest_bader_charge_e": 0.62, "largest_move_of_a_sheet_atom_A": 0.09, "cell_moment_muB": {"r²SCAN+rVV10": 4.0, "HSE06+rVV10": 4.0, "rev-vdW-DF2": 4.0, "RPBE": 4.0}, "highest_filled_and_lowest_empty_level_from_the_upper_vacuum_eV": {"r²SCAN+rVV10": [-4.4, -4.0], "HSE06+rVV10": [-4.32, -3.83]}}, "landing_from_below": {"height_A": -2.54, "nearest_neighbours_A": {"S": [2.14, 2.15, 2.15], "W": [2.53]}, "guest_hirshfeld_moment_muB": 2.28, "guest_bader_charge_e": 0.67, "largest_move_of_a_sheet_atom_A": 0.16, "cell_moment_muB": {"r²SCAN+rVV10": 2.0, "HSE06+rVV10": 2.0, "rev-vdW-DF2": 2.0, "RPBE": 2.0}, "highest_filled_and_lowest_empty_level_from_the_upper_vacuum_eV": {"r²SCAN+rVV10": [-5.03, -4.03], "HSE06+rVV10": [-5.18, -3.88]}}, "top_of_the_path": {"height_A": -0.07, "nearest_neighbours_A": {"W": [2.24, 2.24, 2.24], "S": [2.33, 2.33, 2.35, 2.4, 2.4, 2.45]}, "guest_hirshfeld_moment_muB": 1.69, "guest_bader_charge_e": 0.47, "largest_move_of_a_sheet_atom_A": 0.41, "cell_moment_muB": {"r²SCAN+rVV10": 2.0, "HSE06+rVV10": 2.0, "rev-vdW-DF2": 2.0, "RPBE": 2.0}, "highest_filled_and_lowest_empty_level_from_the_upper_vacuum_eV": {"r²SCAN+rVV10": [-4.8, -4.29], "HSE06+rVV10": [-5.14, -4.19]}, "energy_of_bending_the_sheet_alone_eV": 3.87}, "path": {"about": "From above to below, in r²SCAN+rVV10, without the finer mesh. Energies count from the landing from above, and the images' include the smearing's entropy.", "steps": [{"minimum_eV": 0.0, "height_A": 2.64, "nearest_neighbours_A": {"O": [2.07], "S": [2.32, 2.32], "W": [2.7]}}, {"hop": "climbed", "top_eV": 1.2, "images_height_A": [2.64, 2.39, 2.12, 1.74, 1.51, 1.82, 2.33], "images_eV": [0.0, 0.29, 0.87, 1.2, 0.96, 0.58, 0.19], "images_cell_moment_muB": [4.0, 2.0, 2.0, 2.0, 2.0, 2.0, 2.0]}, {"minimum_eV": 0.19, "height_A": 2.33, "nearest_neighbours_A": {"S": [2.09, 2.09, 2.11], "W": [2.95, 2.95, 3.03]}}, {"hop": "climbed", "top_eV": 2.42, "images_height_A": [2.33, 1.74, 1.16, 0.52, -0.07, -0.52, -1.15, -1.71, -2.33], "images_eV": [0.19, 0.61, 1.27, 1.98, 2.42, 2.19, 1.55, 0.77, 0.24], "images_cell_moment_muB": [2.0, 2.0, 2.0, 2.0, 2.0, 2.0, 2.0, 2.0, 2.0]}, {"minimum_eV": 0.24, "height_A": -2.33, "nearest_neighbours_A": {"S": [2.1, 2.1, 2.1], "W": [2.95, 2.97, 2.97]}}, {"hop": "climbed", "top_eV": 2.28, "images_height_A": [-2.33, -1.58, -2.3, -2.29, -1.18, -0.65], "images_eV": [0.24, 1.07, 0.36, 0.58, 2.28, 1.95], "images_cell_moment_muB": [2.0, 2.0, 2.0, 2.0, 2.0, 0.0], "its_dips_relaxed": [{"minimum_eV": -0.09, "height_A": -2.54, "nearest_neighbours_A": {"S": [2.14, 2.15, 2.15], "W": [2.53]}}]}, {"minimum_eV": 1.95, "height_A": -0.65, "nearest_neighbours_A": {"W": [2.11, 2.82, 2.83], "S": [2.19, 2.19, 2.23, 2.25]}}, {"hop": "climbed", "top_eV": 2.28, "images_height_A": [-0.65, -1.18, -2.17, -2.35, -1.7, -2.37], "images_eV": [1.95, 2.28, 0.66, 0.26, 1.05, 0.18], "images_cell_moment_muB": [0.0, 2.0, 2.0, 2.0, 2.0, 2.0], "its_dips_relaxed": [{"minimum_eV": -0.09, "height_A": -2.54, "nearest_neighbours_A": {"S": [2.14, 2.15, 2.15], "W": [2.53]}}]}, {"minimum_eV": 0.18, "height_A": -2.37, "nearest_neighbours_A": {"S": [2.1, 2.11, 2.11], "W": [2.96, 2.96, 2.99]}}, {"hop": "climbed", "top_eV": 0.81, "images_height_A": [-2.37, -2.81, -2.79, -2.62, -2.54], "images_eV": [0.18, 0.81, 0.66, 0.14, -0.09], "images_cell_moment_muB": [2.0, 2.0, 2.0, 2.0, 2.0]}, {"minimum_eV": -0.09, "height_A": -2.54, "nearest_neighbours_A": {"S": [2.14, 2.15, 2.15], "W": [2.53]}}], "crosses_this_far_from_the_axis_A": 3.6, "higher_paths_tops_eV": [3.23, 3.23, 3.68]}, "structures": {"about": "Cartesian positions in Å, from r²SCAN+rVV10, of the guest and of 24 of the sheet's atoms about its way.", "cell": [[14.265, 8.236, 0.0], [-14.265, 8.236, 0.0], [0.0, 0.0, 17.0]], "empty": ["W 3.15 -1.82 -0.02", "S 4.73 -2.73 1.56", "W 1.52 0.88 -0.08", "S 3.10 0.01 1.53", "S 3.17 0.01 -1.59", "W 4.74 0.92 0.00", "W -1.52 0.88 -0.08", "O 0.00 0.00 1.01", "S 0.00 0.00 -1.73", "S -1.55 2.68 1.53", "S -1.60 2.74 -1.59", "W 0.00 3.64 -0.02", "S 1.55 2.68 1.53", "S 1.60 2.74 -1.59", "S 0.00 5.46 1.56", "W 3.16 3.64 0.00", "S 4.74 2.74 1.57", "S 4.76 2.75 -1.55", "S -1.54 -2.68 1.53", "W 0.00 -1.76 -0.08", "S 1.54 -2.68 1.53", "S 1.57 -2.75 -1.59", "S -3.10 0.01 1.53", "S -3.17 0.01 -1.59"], "landing_from_above": ["Fe 1.16 0.67 2.62", "W 3.15 -1.82 -0.01", "S 4.73 -2.74 1.57", "W 1.52 0.88 -0.05", "S 3.13 -0.02 1.61", "S 3.16 0.02 -1.57", "W 4.74 0.94 0.00", "W -1.54 0.89 -0.07", "O -0.03 -0.02 1.07", "S 0.01 0.00 -1.70", "S -1.56 2.68 1.55", "S -1.60 2.74 -1.59", "W -0.01 3.64 -0.01", "S 1.55 2.72 1.61", "S 1.60 2.73 -1.57", "S 0.00 5.47 1.57", "W 3.19 3.64 0.00", "S 4.76 2.75 1.58", "S 4.77 2.75 -1.56", "S -1.55 -2.69 1.53", "W 0.00 -1.78 -0.07", "S 1.54 -2.69 1.55", "S 1.58 -2.75 -1.59", "S -3.11 0.00 1.53", "S -3.17 0.02 -1.59"], "landing_from_below": ["Fe 1.62 0.94 -2.66", "W 3.15 -1.84 -0.03", "S 4.72 -2.73 1.57", "W 1.52 0.88 -0.13", "S 3.08 0.01 1.49", "S 3.27 -0.04 -1.69", "W 4.75 0.93 -0.01", "W -1.53 0.89 -0.08", "O 0.01 0.01 0.96", "S -0.10 -0.06 -1.84", "S -1.55 2.68 1.53", "S -1.61 2.74 -1.60", "W -0.02 3.64 -0.03", "S 1.55 2.66 1.49", "S 1.60 2.85 -1.69", "S 0.00 5.45 1.57", "W 3.18 3.65 -0.01", "S 4.74 2.74 1.57", "S 4.77 2.76 -1.57", "S -1.54 -2.68 1.54", "W 0.01 -1.77 -0.08", "S 1.54 -2.68 1.53", "S 1.57 -2.77 -1.60", "S -3.09 0.01 1.54", "S -3.19 0.01 -1.58"], "top_of_the_path": ["Fe 3.15 1.82 -0.10", "W 3.15 -1.85 -0.03", "S 4.75 -2.72 1.56", "W 1.20 0.69 -0.12", "S 3.10 0.01 1.46", "S 3.16 0.00 -1.57", "W 5.09 0.72 0.01", "W -1.63 0.83 -0.10", "O -0.20 -0.12 1.05", "S -0.20 -0.12 -1.80", "S -1.56 2.65 1.52", "S -1.61 2.73 -1.60", "W -0.03 3.65 -0.03", "S 1.55 2.68 1.46", "S 1.58 2.74 -1.57", "S 0.02 5.47 1.56", "W 3.16 4.05 0.01", "S 4.75 2.74 1.51", "S 4.78 2.76 -1.51", "S -1.60 -2.72 1.54", "W -0.10 -1.83 -0.10", "S 1.52 -2.68 1.52", "S 1.56 -2.76 -1.60", "S -3.16 -0.03 1.54", "S -3.26 -0.02 -1.61"]}, "notes_on_the_results": {"doubts": ["The path crosses the sheet about 3.6 Å from the defect's middle, and so beside the opening."]}, "run_times": ["relaxation with r²SCAN+rVV10 in our DFT code (3 atoms): 5 s on 8 vCPUs (AMD EPYC).", "starting structures, relaxed by the learned potential PET-MAD-S 1.6 (81 atoms): 51 s on 4 vCPUs (AMD EPYC).", "r²SCAN+rVV10 relaxations in our DFT code, with searches for lower electronic states, 22 runs (81 to 82 atoms): 87 to 2,507 s each on 16 vCPUs (AMD EPYC, AMD EPYC 9755, Intel Xeon).", "a search for resting places and paths, by the learned potential PET-MAD-S 1.6 (82 atoms): 1,551 s on 8 vCPUs (AMD EPYC).", "r²SCAN+rVV10 climbing elastic band in our DFT code, with a search for lower electronic states at its top, 9 runs (82 atoms): 1,314 to 5,663 s each on 16 vCPUs (AMD EPYC, Intel Xeon).", "single points in our DFT code, with searches for lower electronic states, by r²SCAN+rVV10, rev-vdW-DF2, RPBE, 5 runs (1 to 82 atoms): 380 to 1,151 s each on 16 vCPUs (AMD EPYC, Intel Xeon).", "HSE06+rVV10 single point in our DFT code, started from r²SCAN+rVV10's, with searches for lower electronic states, 3 runs (82 atoms): 52 to 66 s each on one H100.", "single points in our DFT code, with searches for lower electronic states, by r²SCAN+rVV10 (81 atoms): 306 s on 16 vCPUs (Intel Xeon).", "HSE06+rVV10 single point in our DFT code, started from r²SCAN+rVV10's, with searches for lower electronic states, 2 runs (1 to 81 atoms): 24 to 33 s each on one H200.", "r²SCAN+rVV10 relaxation of the solid metal in our DFT code (1 atoms): 13 s on 8 vCPUs (AMD EPYC)."]}